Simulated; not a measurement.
{"formula": "TlCuHgBr4", "space_group": "P2_1/m", "property": "Bader charges", "method": {"name": "r²SCAN+rVV10, with Bader's analysis of the density", "program": "our DFT code", "known_error": "In our tests on over 100 crystals, our DFT code's and VASP's mean charges of an element differed by 0.01 e in the median, and by about 0.3 e at most, in perchlorates, where our DFT code's match a calculation with all the electrons."}, "notes": ["Sites are numbered by element in the order of the structure's list, and are given only where an element's atoms differ by 0.05 e or more.", "A Bader charge is not an oxidation state: in a salt it's usually smaller, and in an alloy it also counts how the atoms share the space.", "Our own script averages the atoms' charges, and gives any maximum of the density on a bond between two like atoms of a non-metal or metalloid to those atoms.", "The values leave out spin–orbit coupling.", "The remaining notes are on the crystal's structure and ground state.", "r²SCAN binds monovalent Cu in halides too weakly against divalent Cu and the metal, by 0.3 to 0.5 eV for each Cu atom in our tests against measurement. So it makes the real CuCl, CuBr and CuI unstable, and halides with less Cu too stable.", "r²SCAN+rVV10 puts Cu's and Ag's filled d levels too high, so such a compound's gap is typically 1 to 2 eV too narrow, and can close."], "caution": "The crystal's structure or ground state is in some doubt; see the notes after the results.", "values": {"mean_charges_e": {"Tl": 0.73, "Cu": 0.59, "Hg": 0.65, "Br": -0.49}, "charges_of_unlike_sites_e": {"Br1": -0.4, "Br2": -0.61, "Br3": -0.47}, "mean_basin_volumes_Å3": {"Tl": 32.3, "Cu": 12.7, "Hg": 22.6, "Br": 32.3}}, "structure": {"cell": {"a": 5.963, "b": 7.661, "c": 9.125, "beta": 109.12}, "sites": [["Tl", "2e", 0.2616, 0.25, 0.0634], ["Cu", "2e", 0.8819, 0.25, 0.6921], ["Hg", "2e", 0.2132, 0.25, 0.5713], ["Br", "2e", 0.5376, 0.25, 0.4466], ["Br", "2e", 0.6592, 0.25, 0.8761], ["Br", "4f", 0.0757, -0.0274, 0.7337]], "relaxed_in": "r²SCAN+rVV10", "starting_structure": "a calculated one from the Alexandria database"}, "ground_state": {"method": "r²SCAN+rVV10", "program": "our DFT code", "energy_above_hull_meV_per_atom": 37, "magnetic_order": "none"}, "notes_on_the_results": {"notes": ["The remaining notes are on the crystal's structure and ground state.", "The crystal's relaxation moved far from the starting structure."]}, "run_times": {"this_property": ["Our DFT code, r²SCAN+rVV10 single point with Bader charges (14 atoms, 120 k-points): 17 s on 16 vCPUs (Intel Xeon)."]}}